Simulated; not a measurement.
{"formula": "W0.238Mo0.762Si2", "space_group": "I4/mmm", "property": "random alloy", "of": {"alloy": "W1-xMoxSi2", "x": 0.762}, "method": {"name": "r²SCAN on a special quasirandom cell of 63 atoms, at 0 K and without the entropy of mixing", "program": "The DFT code, and icet 4.0 for the arrangement", "known_error": "We have no test on such alloys, and in our tests on six alloys of two metals, the mixing energy missed the measured or fitted one by 17 meV per atom on average, and by 48 in Cu–Au."}, "notes": ["Neither end member was found to have moments, and the cell was calculated without spin.", "The distances are means over each shared site's 10 nearest atoms.", "The formation energy is relative to bcc Mo, bcc W and diamond Si.", "Our list of phases has no other structure of this formula, so none was compared."], "structure": {"cell": {"a": 3.204, "c": 7.815}, "sites": [[{"W": 0.238, "Mo": 0.762}, "2a", 0, 0, 0], ["Si", "4e", 0, 0, 0.3352]], "relaxed_in": "r²SCAN", "starting_structure": "one between the relaxed WSi2 and MoSi2, both begun in the structure of WSi2, which is a measured one from the Crystallography Open Database"}, "values": {"mixing_energy_meV_per_atom": -0.6, "interaction_parameter_eV_per_shared_site": -0.011, "formation_energy_eV_per_atom": -0.434, "density_g_per_cm3": 7.16, "volume_Å3_per_atom": 13.37, "volume_above_vegards_law_percent": 0.0, "mean_nearest_neighbour_distances_Å": {"W–Si": 2.61, "Mo–Si": 2.61}}, "ground_state": {"method": "r²SCAN", "program": "dft", "energy_above_hull_meV_per_atom": 0}, "notes_on_the_results": {"notes": ["The mixing energy takes the end members on the cell's own k-points, and would be −0.6 meV per atom with them on their usual meshes. In our tests on small cells of metals, the k-points left errors of up to 4 meV per atom in the mixing energy.", "The structure is the supercell's average, in WSi2's symmetry, and the atoms lie up to 0.01 Å from its sites. A learned potential took the relaxation's first steps, and DFT finished it."]}, "run_times": {"this_property": ["r²SCAN single point, 10 runs (3 atoms): from 1 s (864 k-points, light settings) to 31 s (2,520 k-points) on 4 vCPUs, summing to 92 s.", "r²SCAN single point (63 atoms, 120 k-points): 5.8 min on 16 vCPUs (AMD EPYC).", "r²SCAN relaxation, 2 runs (3 atoms, 972 k-points, 6 steps): 21 to 37 s each on 4 vCPUs (Intel Xeon).", "r²SCAN relaxation, 3 runs: from 14 s (3 atoms, 5,400 k-points, 5 steps) to 9.6 min (63 atoms, 48 k-points, 5 steps) on 16 vCPUs, summing to 10 min.", "r²SCAN single point with band energies, 2 runs (3 atoms, 1,125 k-points, bands at 399 k-points): 4 s each on 4 vCPUs.", "r²SCAN single point with density of states (3 atoms, 4,000 k-points): 6 s on 4 vCPUs (Intel Xeon).", "r²SCAN+SOC single point with density of states (3 atoms, 4,000 k-points): 12 s on 16 vCPUs (Intel Xeon).", "The learned potential PET-MAD, first guess at the structure, which DFT may not use (3 atoms): 13 s on 4 vCPUs (Intel Xeon).", "The learned potential PET-MAD, relaxations of the shaken end members, with the choice of their supercell (63 atoms): 31 s on 4 vCPUs (Intel Xeon).", "icet and the learned potential PET-MAD, search for a special quasirandom structure, and its relaxation to start DFT from (63 atoms): 35 s on 4 vCPUs (Intel Xeon).", "Together these used 4.6 vCPU-hours.", "Of these, the runs added for a random alloy's supercell used 4.5 vCPU-hours.", "Its runs, timed or not, include those on its pure end members."]}}